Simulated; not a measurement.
{"formula": "WO3", "space_group": "P4/nmm", "property": "Seebeck coefficient against doping and temperature", "of": {"carriers": "electrons"}, "method": {"name": "Boltzmann equation at a constant relaxation time, on HSE06's bands with spin–orbit coupling, as our own script fitted them to its levels and r²SCAN's", "program": "The DFT code and BoltzTraP2 26.3.1", "known_error": "In our tests on 16 doped crystals with gaps under 1 eV in r²SCAN, it missed 66 measured coefficients by 20 μV/K in the median, and nine in ten by under 70."}, "notes": ["Each mass is that of one parabolic band with as many electrons and the same conductivity or Seebeck coefficient.", "While one sign of carrier conducts, the coefficient depends on how the relaxation time changes with energy, and not on its length. The second set of values has scattering in proportion to the density of states, which in doped crystals missed measurements by more, nearly always falling short, and sometimes had the wrong sign.", "The highest power factor is sought among the dopings of 10¹⁷ to 10²¹ per cm³ that give the coefficient the carriers' own sign, and leave the Fermi level within 0.5 eV of the gap.", "Doping only moves the Fermi level in the static crystal's bands, which is crude at 10²¹ per cm³. Phonon drag and polarons are left out, and whether the crystal can be so doped or so heated isn't calculated.", "The remaining notes are on the crystal's structure and ground state.", "A real form can lie above another if it is made at high pressure or temperature. DFT can also misrank two forms, as r²SCAN puts rutile above anatase, and hcp Co above bcc."], "caution": "Some of these results are doubtful; see the notes after them.", "structure": {"origin_choice": 2, "cell": {"a": 5.3, "c": 3.97}, "sites": [["W", "2c", 0.25, 0.25, 0.0702], ["O", "2c", 0.25, 0.25, 0.5083], ["O", "4d", 0, 0, 0]], "relaxed_in": "r²SCAN", "starting_structure": "a calculated one from the Materials Project"}, "values": {"net_doping_per_cm3": [1e+18, 1e+19, 1e+20, 1e+21], "seebeck_coefficient_microvolt_per_K": {"300 K": [-497, -301, -117, -15], "600 K": [-568, -370, -175, -30], "900 K": [-605, -407, -210, -45]}, "seebeck_coefficient_with_scattering_by_density_of_states_microvolt_per_K": {"300 K": [-448, -259, -107, -11], "600 K": [-546, -350, -163, -23], "900 K": [-590, -392, -198, -35]}, "seebeck_coefficient_by_axis_microvolt_per_K": {"a": {"300 K": [-497, -301, -118, -15], "600 K": [-568, -370, -175, -30], "900 K": [-605, -407, -210, -45]}, "c": {"300 K": [null, null, null, null], "600 K": [null, null, null, null], "900 K": [null, null, null, null]}}, "conductivity_over_relaxation_time_1e18_per_ohm_m_s": {"300 K": [0.097, 0.97, 9.5, 76], "600 K": [0.093, 0.93, 9.2, 76], "900 K": [0.09, 0.9, 8.9, 75]}, "conductivity_over_relaxation_time_by_axis_1e18_per_ohm_m_s": {"a": {"300 K": [0.14, 1.4, 14, 110], "600 K": [0.14, 1.4, 14, 110], "900 K": [0.14, 1.4, 13, 110]}, "c": {"300 K": [null, null, null, null], "600 K": [null, null, null, null], "900 K": [null, null, null, null]}}, "undoped_seebeck_coefficient_microvolt_per_K": {"900 K": -682}, "undoped_seebeck_coefficient_with_scattering_by_density_of_states_microvolt_per_K": {"900 K": -961}, "undoped_seebeck_coefficient_by_axis_microvolt_per_K": {"a": {"900 K": -685}, "c": {"900 K": null}}, "undoped_conductivity_over_relaxation_time_1e18_per_ohm_m_s": {"900 K": 0.0006}, "undoped_conductivity_over_relaxation_time_by_axis_1e18_per_ohm_m_s": {"a": {"900 K": 0.00089}, "c": {"900 K": null}}, "undoped_carriers_of_each_sign_per_cm3": {"900 K": 5500000000000000.0}, "fermi_level_above_the_conduction_band_bottom_eV": {"300 K": [-0.08, -0.02, 0.07, 0.47], "600 K": [-0.22, -0.09, 0.05, 0.46], "900 K": [-0.37, -0.19, 0.01, 0.46]}, "conductivity_mass_in_electron_masses": {"300 K": [0.29, 0.29, 0.3, 0.37], "600 K": [0.3, 0.3, 0.31, 0.37], "900 K": [0.31, 0.31, 0.32, 0.38]}, "seebeck_mass_in_electron_masses": {"300 K": [1.0, 1.0, 0.94, 0.5], "600 K": [0.89, 0.88, 0.83, 0.51], "900 K": [0.79, 0.79, 0.75, 0.51]}, "highest_power_factor_over_relaxation_time_1e10_W_per_m_K2_s": {"300 K": 14, "600 K": 28, "900 K": 41}, "doping_at_that_power_factor_per_cm3": {"300 K": 6e+19, "600 K": 1e+20, "900 K": 2e+20}, "seebeck_coefficient_at_that_power_factor_microvolt_per_K": {"300 K": -158, "600 K": -165, "900 K": -168}, "gap_of_these_bands_eV": 1.7}, "ground_state": {"method": "r²SCAN", "program": "dft", "energy_above_hull_meV_per_atom": 10, "magnetic_order": "none"}, "notes_on_the_results": {"notes": ["The bands are r²SCAN's, corrected by a fit to HSE06's own levels at 58 k-points. Near the edges the fit misses a point that is left out of it by about 1 meV, on average.", "The bands have a gap of 1.70 eV, against a gap of 0.89 eV in r²SCAN with spin–orbit coupling.", "Within 0.3 eV of their bottom, the conduction bands have minima at Γ (one valley).", "The sums count the calculated bands' states within 1.2 eV of the band edges, with BoltzTraP2's limit on the Fermi function's argument (fd._FD_XMAX) set to 60. For the second set, our script finds the mean squared velocity at each energy in bins of 0.005 meV, on up to eight randomly shifted k-meshes.", "BoltzTraP2 interpolated the bands from 244 k-points that symmetry leaves distinct, and misses further points near the edges by about 1 meV. As a check, the sums were repeated with those further points in the interpolation, with other random shifts. That changes the given tables of Seebeck coefficients and conductivities by 1% or less, with a coefficient's size taken as at least 86 μV/K and at most 500. The values along an axis are null wherever it conducts under 2% as well as the best, since the fit's errors of a few meV can exceed the bands' own dispersion along it.", "The undoped values hang on the gap, and the coefficient above all on the assumption that electrons and holes have the same relaxation time. At 900 K they hold only for a perfect crystal, since a real one's defects can outnumber so few carriers. At 300 and 600 K so few carriers cross the gap that they aren't given.", "The values without an axis are for grains of all orientations side by side. It can conduct under 5% as well along c as it does at best, so the coefficient there is of little use.", "The remaining notes are on the crystal's structure and ground state.", "The crystal lies 10 meV per atom above another structure of this formula, a measured one (COD 2106293) in space group P-1.", "At its size, the gap in r²SCAN is typically 20 to 40% too narrow, by our tests, and can be under half the real one."]}, "run_times": {"this_property": ["r²SCAN+SOC single point with band energies, 4 runs (8 atoms, 160 k-points): from 6 s (bands at 27 k-points) to 9 s (bands at 116 k-points) on 16 vCPUs (AMD EPYC), summing to 32 s.", "r²SCAN+SOC single point with band energies (8 atoms, 160 k-points, bands at 12 k-points): 12 s on 4 vCPUs (AMD EPYC).", "Gaussian-process model of a hybrid's correction to the bands, 3 runs: 1 to 2 s each on 4 vCPUs (AMD EPYC), summing to 4 s.", "HSE06+SOC single point with band energies, 2 runs (8 atoms, 54 k-points, light settings): 45 s (bands at 20 k-points) and 62 s (bands at 26 k-points) on 16 vCPUs (AMD EPYC).", "BoltzTraP2, band interpolation and Boltzmann transport, 2 runs (8 atoms, 8 bands): 20 s (268 irreducible k-points) and 23 s (244 irreducible k-points) on 4 vCPUs (AMD EPYC).", "BoltzTraP2, band interpolation and search for valleys (8 atoms, 8 bands, 244 irreducible k-points): 11 s on 4 vCPUs (AMD EPYC).", "Together these used 42 vCPU-minutes."]}}